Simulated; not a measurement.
{"step": "SiH3OC(CH3)(CHC(CH3)(O))* → SiH2OC(CH3)(CHC(CH3)(O))* + H*", "face": "Rh(100)", "about": "Part of a network of reactions for the thermal atomic layer deposition of Rh on itself. The slab was cut from the crystal at rev-vdW-DF2's lattice (a = 3.811 Å), and is 7.6 Å thick, with its lowest 60% of atoms held. In rev-vdW-DF2 its surface energy is 14% above that of the lowest face that was tried, (111). In rev-vdW-DF2's tests of this slab with Cl, CO and an adatom, a finer k-mesh than the energies' moved an energy of adsorption by up to 0.01 eV (0.6%), a wider cell (where the site was the same) by 0.007 eV (0.4%), and more held layers by 0.02 eV (1.1%), where the percentages are of those energies' mean size.", "method": "Plane-wave PAW DFT in our DFT code. rev-vdW-DF2 made the structures and vibrations, from starts that learned potentials proposed, and r²SCAN+rVV10, optB88-vdW and RPBE are single points on those structures. optB88-vdW is close kin to rev-vdW-DF2, so their agreement shows little, and RPBE has no dispersion, so it binds large fragments too weakly. A star marks what is adsorbed. Each fragment is alone in its cell on a clean face, where a film that grows is crowded and rough. Energies are electronic, with no zero-point energy unless they say so. The slab is Rh80, with its lowest 48 atoms held, in a cell of 1.16 nm² by 27.5 Å, with a dipole correction. Its k-mesh is 2×2 shifted for structures and 3×3 for energies, which are extrapolated from a Gaussian smearing of 0.2 eV. Each energy had a search for lower electronic states. rev-vdW-DF2's also tested for a magnet, and the other methods have spin only where it found one. Wavenumbers are with the slab held still, so by the reduced mass the stretch of a bond to one of its atoms is too low, by up to about half where that atom is much the lighter. Reactants and products are each at their lowest found, and apart, from runs that aren't among those timed here. For a metal complex that any cycle doses, a whole silane, H2, O2, O3 and N2O, that is only among the forms in which it lands from the gas. Free molecules and solids were relaxed in rev-vdW-DF2 too, in cells and meshes of their own, and each method has one cutoff for them and the slab. Atoms count as bonded within 1.22 times the sum of their covalent radii plus 0.1 Å, and hollows of different stacking aren't told apart.", "search": "The learned potential PET-MAD began 18 scans and 40 guesses with the bonds half made, and refined the lowest, which it also tried at 24 other places. Another learned potential climbed from 32 copies of the lowest tops. DFT tried 2 of the lowest paths, and a lower one may exist. Moves between sites and conformers are taken to be faster than the step. One calculator jumped between all these structures, which is the likely cause of any warning on its trajectory's energy.", "known_errors": ["Against 15 barriers of small molecules on Ru, Rh, Ir and NiAl, derived from measurements (three are those of functionals that match molecular beams, one of them RPBE), the mean absolute error was 0.41 eV (46% of the mean size) in rev-vdW-DF2, 0.50 (55%) in r²SCAN+rVV10, 0.35 (39%) in optB88-vdW and 0.16 (18%) in RPBE. On average rev-vdW-DF2 put the 7 from the gas 0.56 eV (77%) too low, the 5 splittings on the surface 0.29 eV (31%) too low and the 3 recombinations 0.28 eV (22%) too high. In rev-vdW-DF2, 29 differences between them of over 0.2 eV (0.87 on average) were 58% off, and 86% had the right sign. So rev-vdW-DF2 missed our pass mark (0.2 eV and 25%, with differences under 50% off and 85% right in sign). RPBE met it. Trends between faces are barely tested. No measured case had a halogen, a precursor or a large ligand, or was on Mo or a silicide.", "A random 162 steps were searched again on PET-MAD alone, about three times as hard and from another seed. In rev-vdW-DF2 its top was over 0.1 eV lower (about 14% of a typical barrier) in 24, and that much higher in 11. Only 10 of the lower ones were converged saddles that lead to the products, and those were at most 0.5 eV lower.", "As a test of the program alone, VASP made r²SCAN+rVV10 single points on the same structures for 1099 steps of smaller fragments without spin. Its barriers differed from our DFT code's by a mean 0.004 eV (0.6% of their mean size), and by at most 0.03."], "outcome": "On the lowest proposed path DFT found no saddle, and its start relaxed straight to the products. The top is no stationary point: DFT relaxed it with its reacting coordinates held where PET-MAD's path was highest, and with springs on any other bond within the adsorbate that was about to part.", "in_rev-vdW-DF2": {"apart": {"SiH2OC(CH3)(CHC(CH3)(O))*": "C to 1 Rh (×2); O to 1 Rh (×2); C to 2 Rh; Si to 2 Rh", "H*": "H to 2 Rh"}, "along_the_path": {"top": {"eV_against_the_top_on_the_structures_mesh": 0.0, "parting_Si15–H18_Å": 1.49, "bonded": "O to 2 Rh"}, "after": {"eV_against_the_top_on_the_structures_mesh": -3.57, "parting_Si15–H18_Å": 2.93, "bonded": "O to 1 Rh; Si to 4 Rh; H to 2 Rh (×3)"}}, "at_the_top": {"bonds_to_the_slab_Å": {"O6–Rh(s)": [2.19, 2.31]}, "own_bonds_Å": {"C1–C5": 1.49, "C5–O6": 1.28, "C5–C7": 1.42, "C7–C9": 1.38, "C9–C10": 1.48, "C9–O14": 1.35, "O14–Si15": 1.69, "Si15–H16": 1.48, "Si15–H17": 1.48, "Si15–H18": 1.49}, "bader_charge_e": -0.05, "bader_charges_e": {"C1": -0.02, "C5": 0.76, "O6": -1.1, "C7": -0.03, "C9": 0.58, "C10": 0.0, "O14": -1.35, "Si15": 2.8}, "work_function_eV": {"clean": 5.37, "with_it": 3.98}, "d_band_centre_of_the_bonded_atoms_when_clean_eV": -1.69, "largest_move_of_a_slab_atom_Å": 0.09, "wavenumbers_cm-1": "5 16 38 47 67 95 99 107 149 152 181 209 249 262 352 414 463 504 553 603 677 704 733 786 872 912 921 930 961 975 980 999 1013 1177 1282 1296 1316 1353 1358 1379 1402 1418 1433 1548 2189 2222 2232 2579 2688 2959 2989 3038 3054 3072", "structure_Å": "C1 0.00 0.00 2.98; H2 0.02 0.81 2.19; H3 -0.08 0.49 3.96; H4 -0.89 -0.61 2.76; C5 1.23 -0.82 2.83; O6 1.32 -1.61 1.83; C7 2.29 -0.64 3.77; H8 2.16 0.21 4.45; C9 3.42 -1.42 3.92; C10 3.70 -2.68 3.21; H11 4.41 -3.29 3.78; H12 2.79 -3.24 2.97; H13 4.19 -2.45 2.22; O14 4.38 -1.07 4.79; Si15 4.54 0.39 5.62; H16 3.42 0.55 6.57; H17 5.82 0.23 6.36; H18 4.57 1.52 4.66; Rh(s) 0.01 -1.67 0.07; Rh(s) 2.81 -1.64 0.06"}}, "notes": ["SiH3OC(CH3)(CHC(CH3)(O))* has no energy, as it relaxed to cyclo[C(CH3)(CHC(CH3)(O))OSi]* + 3 H*.", "Past the top further bonds part, to give SiOC(CH3)(CHC(CH3)(O))* + 3 H*, so the path doesn't end at the equation's products, and any backward rate follows only from detailed balance."], "doubts": ["Some of these results are doubtful; see the notes after them."], "notes_on_the_results": {"doubts": ["On PET-MAD the molecule broke as it landed in 105 of 112 tries, so it probably also has a faster way to split than this one."]}, "run_times": ["a search for a fragment's poses with the learned potential PET-MAD (98 atoms): 1,355 s on 16 vCPUs (AMD EPYC).", "a search for a step's saddles with the learned potential PET-MAD (98 atoms): 1,973 s on 16 vCPUs (AMD EPYC).", "rev-vdW-DF2 search for a saddle and its ends in our DFT code, with the learned potential PET-MAD choosing the steps (98 atoms): 2,616 s on 16 vCPUs (Intel Xeon).", "rev-vdW-DF2 relaxation of a slab in our DFT code (80 atoms): 67 s on 16 vCPUs (Intel Xeon).", "rev-vdW-DF2 single point on a slab in our DFT code, with a search for lower electronic states, 3 runs (80 to 98 atoms): 27 to 740 s each on 16 vCPUs (AMD EPYC, Intel Xeon).", "r²SCAN+rVV10 single point on a slab in our DFT code, with a search for lower electronic states, 2 runs (80 to 98 atoms): 194 to 615 s each on 16 vCPUs (AMD EPYC, Intel Xeon).", "optB88-vdW single point on a slab in our DFT code, with a search for lower electronic states, 2 runs (80 to 98 atoms): 53 to 106 s each on 16 vCPUs (AMD EPYC).", "RPBE single point on a slab in our DFT code, with a search for lower electronic states, 2 runs (80 to 98 atoms): 59 to 76 s each on 16 vCPUs (AMD EPYC, Intel Xeon).", "searches for saddles and their ends with a learned potential, and not DFT (98 atoms): 24 s on one shared H100.", "rev-vdW-DF2 force constants of an adsorbate by finite differences in our DFT code, 3 runs (98 atoms): 942 to 1,349 s each on 16 vCPUs (AMD EPYC, Intel Xeon)."]}